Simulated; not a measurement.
{"formula": "LaZn2Ge2", "space_group": "P4/nmm", "property": "plasma frequency and Fermi velocity", "method": {"name": "r²SCAN", "program": "The DFT code and BoltzTraP2 26.3.1", "known_error": "In our tests on 28 metals, its plasma frequencies missed the measured ones by 13% in the median and were mostly too high, most of all in the magnets Fe and FeSn, at 1.7 and 2.6 times the measured."}, "notes": ["BoltzTraP2 interpolated the bands from 660 irreducible k-points. The sums over the Fermi surface are at 300 K, without spin–orbit coupling. The plasma frequency is Drude's, unscreened. All electrons are taken to have one mean free path λ, which isn't calculated. Correlations that make electrons heavier are left out."], "caution": "The crystal's structure or ground state is in some doubt; see the notes after the results.", "structure": {"origin_choice": 2, "cell": {"a": 4.467, "c": 9.967}, "sites": [["La", "2c", 0.25, 0.25, 0.2551], ["Zn", "2a", 0.75, 0.25, 0], ["Zn", "2c", 0.25, 0.25, 0.6233], ["Ge", "2b", 0.75, 0.25, 0.5], ["Ge", "2c", 0.25, 0.25, 0.8681]], "relaxed_in": "r²SCAN", "starting_structure": "a calculated one from the Alexandria database"}, "values": {"plasma_frequency_eV": 4.81, "rms_fermi_velocity_1e5_m_per_s": 8.85, "resistivity_times_mean_free_path_1e-16_ohm_m2": 20.4, "lowest_plasma_frequency_eV": 1.54, "highest_plasma_frequency_eV": 5.79, "resistivity_times_mean_free_path_along_best_axis_1e-16_ohm_m2": 14.3, "resistivity_times_mean_free_path_along_worst_axis_1e-16_ohm_m2": 129}, "ground_state": {"method": "r²SCAN", "program": "dft", "energy_above_hull_meV_per_atom": 28, "magnetic_order": "none"}, "notes_on_the_results": {"notes": ["The plasma frequency is 5.79 eV in the ab plane and 1.54 along c, with a root mean square of 4.81. On their own k-mesh, these sums have 0.22 states per eV and atom at the Fermi level.", "The resistivity times λ is 14.3 × 10⁻¹⁶ Ω m² in the ab plane and 129 along c, with a harmonic mean of 20.4.", "The remaining notes are on the crystal's structure and ground state.", "Another structure of this formula, one from Alexandria in space group I4/mmm, lies 6 meV per atom below the crystal."]}, "run_times": {"this_property": ["r²SCAN single point with band energies (10 atoms, 256 k-points, bands at 50 k-points): 14 s on 4 vCPUs (AMD EPYC).", "r²SCAN single point with band energies, 6 runs (10 atoms, 256 k-points): from 7 s (bands at 270 k-points) to 17 s (bands at 320 k-points) on 16 vCPUs (AMD EPYC), summing to 80 s.", "BoltzTraP2, band interpolation and Boltzmann transport, 4 runs (10 atoms, 6 bands): from 7 s (50 irreducible k-points) to 9 s (660 irreducible k-points) on 4 vCPUs (Intel Xeon), summing to 33 s.", "Together these used 24 vCPU-minutes."]}}